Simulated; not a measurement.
{"material": "amorphous SiO₂/largely crystalline HfO₂ with an oxide layer of 75% Yb and 25% In", "family": "dipole layers between amorphous silica and largely crystalline hafnia", "design": {"dopant": "Yb", "codopant": "In", "share": 25}, "added_cations_1e14_per_cm2": {"In": 1.81, "Yb": 5.44}, "method": "Learned potentials made this structure. NEP89 quenched the two films, and PET-MAD relaxed them, and then, with every mass set to 25 u, melted the middle of the stack at 5000 K, held it at 3200 K for 4.5 ps, cooled it to 1400 K in 9 ps and then to 100 K, and relaxed it. r²SCAN in VASP at 420 eV (PAW, Γ point, dipole correction) then relaxed it for up to 12 steps, towards 0.12 eV/Å. Atoms tagged 0 stayed where the potentials put them, and those tagged 2 moved as one body. A threshold shift is the vacuum step of a blank, which is the same stack with a layer of HfO₂, less this stack's. The learned potential is poor for open 4f shells, so it melted Lu in place of Yb, and only the DFT relaxation tells the two apart. There Yb is trivalent, with its 4f electrons held in the core, so their levels are left out of the gap. Our DFT code has no PAW file of Eu, Gd or Yb with 4f in the core, so VASP calculated these cells. The undoped ones are our DFT code's.", "check_against_measurements": "This method missed its check: for six elements, differences between mean shifts were 0.32 V off, where 0.25 was allowed and predicting no change gives 0.44. That supports a large change's direction, and not its size. The other quantities are unchecked. No measured shift was compared for In. No measured shift was compared for Yb.", "limits": "There is no silicon channel, gate metal or fixed charge, and the layer was put at the interface by hand. The potentials have no explicit long-range electrostatics. PET-MAD's energies favour large dipoles more than r²SCAN's do, so it probably exaggerates differences between layers. The slab's free faces can set its gap. The melt's height is fixed by an assumed volume for each oxide, which the added thickness mostly repeats.", "note": "This is one small glass. Its step scatters from glass to glass by 0.6 to 1.2 V, depending on the layer, so only the mean of many is a prediction. A state's shares are of its weight inside VASP's PAW spheres, and another division would give other shares.", "zero_of_the_shifts": "The blank only adds HfO₂ to HfO₂, which should shift nothing, yet its vacuum step lies 0.26 ± 0.05 V from that of the stack with no layer, for an unknown cause. So the zero of these shifts is unsure by about that much, and those from the blank were mostly more negative than the measured ones. This layer's mean shift is negative from the blank and positive from the stack with no layer, so the calculation doesn't show which way it moves a threshold.", "threshold_shift_of_all_cells_V": {"mean": -0.165, "standard_error": 0.072, "cells": 125, "mean_from_the_stack_with_no_layer": 0.103}, "r2SCAN": {"vacuum_step_hafnia_less_silica_eV": -0.584, "slab_gap_eV": 2.943, "highest_filled_state_shares": {"Si": 0.0, "O": 0.95, "Hf": 0.05, "Yb": 0.0, "In": 0.0}, "lowest_empty_state_shares": {"Si": 0.02, "O": 0.4, "Hf": 0.06, "Yb": 0.03, "In": 0.48}, "threshold_shift_V": -1.498, "largest_force_left_eV_per_angstrom": 0.089, "dopants": {"In": {"effective_coordination_number": 4.72, "oxygen_bond_angstrom": 2.155, "share_of_its_oxygens_on_Si": 0.6, "share_of_its_oxygens_on_Hf": 0.5}, "Yb": {"effective_coordination_number": 5.52, "oxygen_bond_angstrom": 2.218, "share_of_its_oxygens_on_Si": 0.31, "share_of_its_oxygens_on_Hf": 0.76}}, "Si_O_Si_bridges": 42, "oxygens_on_one_Si": 12, "O_O_bonds": 0}, "structure_from_the_learned_potentials": {"cell_angstrom": [10.5, 10.5, 29.0], "elements": "Si Si Si O O Si O Si O O O O O Si O Si O Si O O O Si O O Si O O O O O Si Si Si O Si Si O Si O O O O Si O Si O O O O O Si Si O O O Si Si O O O Si O O Si O O O O O O O O Hf O O O Hf O O O O O O O O O O O Hf Hf O O O O Hf O Hf Hf Hf Hf Hf O O O O Hf O Hf O Hf Hf O O O O Hf O O Hf O Hf Hf Hf O O Hf Hf O Hf Hf O O O O Hf O O O O O O O O O Yb In O O Yb O O O Yb O O Yb Yb O O Yb O O O In", "tags": "10000010011110101010001000001111110011000001101000111111111011110110100012221221221222211111122111212121121212221121112221122111221221211122122111111111111111111111", "positions_angstrom": [[4.371, 6.366, 12.018], [4.351, 6.326, 8.936], [2.448, 8.462, 8.087], [2.838, 4.144, 6.247], [7.627, 9.33, 5.389], [5.653, 1.527, 7.836], [5.031, 0.868, 9.142], [7.677, 0.293, 6.083], [6.146, 0.677, 6.517], [7.709, 1.744, 16.47], [7.907, 6.583, 10.116], [3.881, 6.28, 10.482], [7.409, 9.459, 15.708], [7.079, 5.138, 6.189], [7.071, 9.707, 10.443], [1.261, 4.443, 6.497], [3.803, 2.655, 11.858], [0.442, 7.311, 6.438], [3.487, 7.474, 12.866], [1.574, 8.473, 6.703], [0.241, 3.421, 5.695], [9.214, 2.897, 6.012], [10.019, 5.029, 12.612], [8.537, 1.519, 5.353], [8.112, 7.9, 6.019], [5.745, 7.101, 8.777], [7.882, 7.853, 7.64], [10.353, 6.924, 7.888], [6.719, 3.807, 14.909], [8.914, 10.356, 12.133], [0.098, 7.56, 9.406], [8.69, 9.993, 10.534], [7.47, 6.308, 11.666], [0.526, 6.182, 10.167], [7.291, 6.694, 8.629], [4.309, 4.074, 6.925], [6.234, 1.437, 11.74], [9.005, 1.203, 13.034], [3.362, 9.729, 8.435], [4.557, 2.524, 7.238], [8.149, 4.062, 5.628], [8.451, 0.153, 7.501], [8.473, 1.536, 8.37], [9.538, 8.663, 10.059], [3.656, 0.235, 9.667], [7.405, 5.312, 7.781], [1.437, 8.465, 9.348], [3.285, 7.091, 8.001], [7.002, 2.208, 8.44], [9.685, 7.836, 5.585], [5.956, 10.418, 11.424], [9.145, 4.063, 11.706], [9.626, 4.048, 10.141], [4.291, 5.043, 12.932], [9.303, 3.533, 15.199], [7.925, 2.758, 15.177], [1.296, 1.317, 13.993], [9.04, 0.895, 9.765], [9.954, 5.714, 17.202], [4.376, 4.826, 8.36], [2.379, 2.42, 11.236], [5.949, 6.816, 11.974], [1.473, 1.796, 12.456], [0.601, 4.596, 9.697], [0.984, 4.418, 8.116], [2.465, 1.234, 10.062], [4.284, 10.054, 11.053], [9.368, 2.627, 7.61], [7.711, 1.604, 13.993], [7.318, 6.586, 5.455], [1.026, 5.926, 5.859], [5.529, 4.662, 6.0], [0.6, 9.63, 19.305], [3.803, 6.365, 21.825], [6.291, 1.119, 23.584], [3.804, 9.865, 21.826], [9.07, 1.115, 17.965], [6.333, 6.366, 21.627], [1.086, 6.361, 21.648], [5.183, 4.58, 19.997], [6.29, 4.617, 23.581], [3.491, 1.111, 23.645], [8.252, 7.177, 12.793], [8.73, 8.113, 23.647], [1.045, 4.612, 23.604], [6.29, 8.122, 23.577], [9.06, 2.858, 21.832], [10.089, 2.837, 17.823], [3.688, 0.221, 18.662], [5.966, 0.509, 16.031], [4.923, 9.451, 15.088], [10.436, 4.62, 19.942], [8.496, 9.694, 18.396], [6.332, 9.872, 21.623], [2.342, 6.362, 23.228], [8.078, 6.79, 18.846], [4.371, 8.26, 16.593], [0.357, 4.195, 16.32], [10.178, 1.11, 22.127], [0.965, 2.933, 19.289], [7.583, 9.863, 23.212], [4.21, 4.558, 15.883], [1.087, 9.863, 21.646], [6.616, 4.392, 17.934], [7.761, 6.551, 15.51], [2.342, 2.861, 23.227], [7.575, 1.594, 19.241], [10.175, 4.61, 22.13], [5.434, 9.806, 17.719], [7.583, 6.363, 23.214], [2.342, 9.862, 23.228], [9.06, 9.861, 21.831], [10.166, 8.103, 20.114], [3.022, 9.937, 16.876], [6.335, 2.861, 21.625], [6.014, 2.837, 19.196], [1.046, 5.421, 14.89], [1.856, 3.995, 17.67], [7.583, 2.86, 23.213], [3.49, 8.112, 23.644], [4.922, 4.615, 22.108], [1.195, 9.082, 16.143], [6.189, 6.297, 19.427], [1.087, 2.857, 21.645], [3.806, 2.864, 21.829], [10.015, 6.373, 19.063], [6.104, 5.339, 16.191], [5.49, 8.104, 19.964], [4.92, 8.116, 22.106], [4.923, 1.115, 22.107], [2.529, 1.79, 18.669], [1.046, 8.114, 23.605], [8.729, 4.61, 23.645], [9.172, 2.52, 12.147], [10.176, 8.113, 22.13], [2.617, 7.617, 15.878], [10.401, 1.098, 19.782], [2.503, 9.386, 19.415], [1.047, 1.114, 23.604], [8.733, 1.109, 23.646], [5.08, 1.899, 17.556], [9.06, 6.362, 21.835], [3.489, 4.614, 23.642], [5.145, 6.919, 15.117], [3.116, 5.901, 14.6], [9.698, 6.316, 14.175], [1.69, 2.393, 15.16], [7.572, 4.664, 11.83], [6.714, 9.903, 19.557], [1.682, 3.728, 10.558], [0.268, 0.034, 17.298], [4.854, 1.685, 14.847], [6.718, 8.129, 14.173], [2.044, 10.326, 14.21], [5.372, 6.778, 17.632], [5.433, 2.871, 13.073], [8.688, 8.094, 16.819], [0.418, 8.073, 17.808], [10.168, 8.171, 15.169], [3.362, 2.742, 16.51], [5.86, 9.554, 12.802], [10.201, 0.969, 14.114], [5.076, 1.022, 19.977], [3.764, 9.524, 13.286]]}, "structure_after_r2SCAN": {"cell_angstrom": [10.5, 10.5, 29.0], "elements": "Si Si Si O O Si O Si O O O O O Si O Si O Si O O O Si O O Si O O O O O Si Si Si O Si Si O Si O O O O Si O Si O O O O O Si Si O O O Si Si O O O Si O O Si O O O O O O O O Hf O O O Hf O O O O O O O O O O O Hf Hf O O O O Hf O Hf Hf Hf Hf Hf O O O O Hf O Hf O Hf Hf O O O O Hf O O Hf O Hf Hf Hf O O Hf Hf O Hf Hf O O O O Hf O O O O O O O O O Yb In O O Yb O O O Yb O O Yb Yb O O Yb O O O In", "tags": "10000010011110101010001000001111110011000001101000111111111011110110100012221221221222211111122111212121121212221121112221122111221221211122122111111111111111111111", "positions_angstrom": [[4.492, 6.249, 11.986], [4.351, 6.326, 8.936], [2.448, 8.462, 8.087], [2.838, 4.144, 6.247], [7.627, 9.33, 5.389], [5.653, 1.527, 7.836], [5.041, 0.862, 9.136], [7.677, 0.293, 6.083], [6.146, 0.677, 6.517], [7.892, 1.464, 16.402], [7.973, 6.501, 10.068], [3.915, 6.248, 10.481], [7.606, 9.176, 15.597], [7.079, 5.138, 6.189], [7.102, 9.647, 10.289], [1.261, 4.443, 6.497], [3.803, 2.468, 11.908], [0.442, 7.311, 6.438], [3.638, 7.322, 12.886], [1.574, 8.473, 6.703], [0.241, 3.421, 5.695], [9.214, 2.897, 6.012], [10.139, 4.757, 12.577], [8.537, 1.519, 5.353], [8.112, 7.9, 6.019], [5.745, 7.101, 8.777], [7.882, 7.853, 7.64], [10.353, 6.924, 7.888], [6.877, 3.52, 14.803], [8.954, 10.167, 12.041], [0.128, 7.491, 9.409], [8.717, 9.92, 10.437], [7.592, 6.148, 11.609], [0.514, 6.102, 10.17], [7.291, 6.694, 8.629], [4.309, 4.074, 6.925], [6.281, 1.31, 11.696], [9.065, 0.965, 12.988], [3.362, 9.729, 8.435], [4.557, 2.524, 7.238], [8.149, 4.062, 5.628], [8.451, 0.153, 7.501], [8.473, 1.536, 8.37], [9.559, 8.598, 9.985], [3.691, 0.198, 9.674], [7.405, 5.312, 7.781], [1.473, 8.393, 9.373], [3.285, 7.091, 8.001], [7.002, 2.208, 8.44], [9.685, 7.836, 5.585], [6.03, 10.289, 11.356], [9.205, 3.846, 11.68], [9.702, 3.87, 10.121], [4.441, 4.874, 12.821], [9.459, 3.238, 15.089], [8.075, 2.474, 15.111], [1.358, 1.082, 13.914], [9.069, 0.861, 9.736], [10.15, 5.387, 17.017], [4.376, 4.826, 8.36], [2.385, 2.324, 11.239], [6.077, 6.67, 11.924], [1.442, 1.67, 12.406], [0.643, 4.517, 9.71], [0.984, 4.418, 8.116], [2.476, 1.166, 10.052], [4.35, 9.956, 11.01], [9.368, 2.627, 7.61], [7.783, 1.278, 13.978], [7.318, 6.586, 5.455], [1.026, 5.926, 5.859], [5.529, 4.662, 6.0], [0.796, 9.275, 19.135], [4.059, 5.981, 21.61], [6.546, 0.735, 23.37], [4.059, 9.48, 21.612], [9.301, 0.788, 17.825], [6.589, 5.981, 21.413], [1.342, 5.977, 21.434], [5.428, 4.2, 19.807], [6.546, 4.232, 23.367], [3.747, 0.727, 23.43], [8.419, 6.973, 12.72], [8.986, 7.729, 23.433], [1.301, 4.228, 23.39], [6.546, 7.738, 23.363], [9.316, 2.474, 21.618], [10.327, 2.482, 17.659], [3.9, -0.106, 18.49], [6.161, 0.216, 15.883], [5.134, 9.148, 14.98], [10.656, 4.261, 19.745], [8.777, 9.354, 18.265], [6.588, 9.488, 21.409], [2.598, 5.978, 23.013], [8.295, 6.45, 18.68], [4.585, 7.951, 16.49], [0.559, 3.847, 16.171], [10.434, 0.726, 21.913], [1.2, 2.592, 19.117], [7.839, 9.479, 22.998], [4.405, 4.231, 15.711], [1.343, 9.479, 21.432], [6.84, 4.06, 17.756], [7.931, 6.27, 15.396], [2.598, 2.477, 23.013], [7.802, 1.222, 19.082], [10.431, 4.226, 21.916], [5.656, 9.483, 17.563], [7.839, 5.979, 23.0], [2.598, 9.478, 23.014], [9.316, 9.477, 21.616], [10.417, 7.718, 19.922], [3.256, 9.692, 16.682], [6.591, 2.477, 21.41], [6.259, 2.47, 19.023], [1.251, 5.092, 14.771], [2.064, 3.681, 17.516], [7.839, 2.475, 22.999], [3.746, 7.728, 23.429], [5.177, 4.231, 21.894], [1.421, 8.788, 16.019], [6.422, 5.929, 19.251], [1.343, 2.472, 21.431], [4.062, 2.48, 21.614], [10.238, 6.013, 18.877], [6.282, 5.054, 16.066], [5.724, 7.732, 19.776], [5.176, 7.732, 21.892], [5.179, 0.73, 21.893], [2.77, 1.475, 18.495], [1.302, 7.73, 23.39], [8.985, 4.225, 23.431], [9.158, 2.314, 12.137], [10.432, 7.728, 21.915], [2.821, 7.309, 15.845], [10.636, 0.751, 19.604], [2.706, 9.034, 19.159], [1.303, 0.73, 23.39], [8.989, 0.725, 23.432], [5.294, 1.566, 17.382], [9.316, 5.978, 21.621], [3.745, 4.23, 23.428], [5.339, 6.641, 15.026], [3.287, 5.648, 14.531], [9.862, 6.032, 14.137], [1.796, 2.127, 15.089], [7.666, 4.51, 11.761], [6.951, 9.533, 19.364], [1.759, 3.666, 10.55], [0.479, -0.286, 17.128], [4.956, 1.351, 14.71], [6.867, 7.882, 14.058], [2.134, 10.11, 14.095], [5.537, 6.429, 17.505], [5.486, 2.713, 13.044], [8.924, 7.796, 16.679], [0.616, 7.755, 17.634], [10.396, 7.89, 15.037], [3.552, 2.419, 16.38], [6.017, 9.361, 12.686], [10.276, 0.704, 14.044], [5.317, 0.66, 19.779], [3.927, 9.403, 13.256]]}, "run_times": ["melt and quench of 2 cells with the learned potential PET-MAD, 64 runs (164 atoms): 4,088 to 6,541 s each on 4 vCPUs (AMD EPYC).", "r²SCAN relaxation in VASP, 127 runs (164 atoms): 902 to 9,894 s each on 16 vCPUs (AMD EPYC, Intel Xeon).", "HSE06 single point in VASP, 4 runs (164 atoms): 1,234 to 2,274 s each on 16 vCPUs (AMD EPYC).", "r²SCAN relaxation in VASP, with no result as it passed its time limit: 24,004 s on 16 vCPUs (AMD EPYC)."]}